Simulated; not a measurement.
{"formula": "Cs2LiYbI6", "space_group": "Fm-3m", "property": "magnetic ground state among collinear orders", "method": {"name": "r²SCAN+rVV10", "program": "dft", "known_error": "On compounds of Ce, Yb and the actinides in our tests, it told rightly whether a magnet has a net moment or is an antiferromagnet in 29 of 41, and gave moments to 30 of 43 that have no magnetic order. Its competing phases and elements may have used any of our builds. Put on one zero, their energies agreed within 0.13 meV per atom in nine of ten, but about one magnetic run in fifty ended in another state."}, "notes": ["The moments are spins alone, and a site's is that within a sphere whose radius is about 0.4 of its atom's shortest bond.", "The values with spin–orbit coupling rest on a further run, with no atom moved and the spins started along c. All the others leave it out.", "r²SCAN binds trivalent Yb too weakly, by about 0.6 eV for each Yb atom beyond its usual error, and divalent YbCl₂ by 0.4, in our tests against measurement. It also puts Yb's filled 4f levels too high, which narrows the gap of a compound of divalent Yb or closes it.", "r²SCAN+rVV10 can give a metal moments that are too large, or that the real one lacks, and can choose the wrong order."], "caution": "Some of these results are doubtful; see the notes after them.", "structure": {"cell": {"a": 11.811}, "sites": [["Cs", "8c", 0.25, 0.25, 0.25], ["Li", "4a", 0, 0, 0], ["Yb", "4b", 0.5, 0.5, 0.5], ["I", "24e", 0.2475, 0, 0]], "relaxed_in": "r²SCAN+rVV10", "starting_structure": "a guess, made by putting other elements into another crystal's structure, and relaxing or resizing it with learned potentials"}, "values": {"magnetic_order": "ferromagnetic", "kind_of_order_is_decided_in_this_method": false, "net_moment_μB_per_formula_unit": 0.93, "magnetisation_T": 0.026, "site_moments_μB": {"Yb": 0.65, "I": 0.03}, "spin_polarisation_at_fermi_level_percent": -60, "with_spin_orbit": {"sizes_of_spin_moments_μB": {"Yb": 0.56}, "net_spin_moment_μB_per_formula_unit": 0.74}, "without_it_on_the_same_k_points": {"sizes_of_spin_moments_μB": {"Yb": 0.65}, "net_spin_moment_μB_per_formula_unit": 0.93}, "list_of_orders_from_another_structure_or_filling": [{"order": "parallel spins", "energy_meV_per_magnetic_atom": 0}, {"order": "spins opposed in 1/3 of the Yb–Yb pairs at 8.31 Å", "energy_meV_per_magnetic_atom": 1.1}, {"order": "spins opposed in all of the Yb–Yb pairs at 8.31 Å", "energy_meV_per_magnetic_atom": 1.1}]}, "ground_state": {"method": "r²SCAN+rVV10", "program": "dft", "energy_above_hull_meV_per_atom": 1}, "notes_on_the_results": {"notes": ["By their coarse meshes of k-points, the list's energies can be several meV off.", "The runs in the list of orders had another structure, spin state or filling of the orbitals than the ground state, so their energies don't measure the coupling of its spins.", "The polarisation is averaged over about 0.1 eV, and is negative since it favours the minority spin.", "The magnetic order is undecided, since the lowest states are too close to rank with confidence. One of them has opposed spins and no net moment, and the values are for another. The spins lie 8.3 Å or more apart and hardly couple, so they would be paramagnetic at all but the lowest temperatures.", "This is the lowest state found from 11 collinear starts. The list's distances and energies, per Yb, are from rougher runs with fewer k-points, on one structure close to the final one. With the two compared states relaxed and with the full k-points, the best other state lies 0.5 meV per Yb higher.", "Parallel spins gain 150 meV per Yb on leaving the crystal's symmetry, under which the electrons share a degenerate level's orbitals equally. That comes from filling some of those orbitals rather than others, together with the distortion, and mostly from the filling if the atoms hardly move.", "Spin–orbit coupling, which the search of orders leaves out, splits an f shell's levels by itself, so the real crystal may gain nothing by distorting.", "A distortion to a lower symmetry strains the crystal by up to 1.0%, which is averaged out in the structure that is given.", "The majority spin has a gap of 4.06 eV, with the Fermi level within 0.05 eV of its lower edge.", "With an open 4f shell on Yb, the crystal may really have a gap: in our tests r²SCAN left none in NaYbS₂, to which HSE06 gave 2.2 eV."]}}